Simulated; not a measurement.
{"formula": "Sr2AuIn3", "space_group": "Fmmm", "property": "Mössbauer parameters", "of": {"nucleus": "197Au"}, "method": {"name": "r²SCAN", "program": "dft", "known_error": "Those of linear gold(I) were 11 to 38% too small, and those of square-planar gold(III) up to 1.9 mm/s off, most of all where the measured one is near zero."}, "notes": ["Spin–orbit coupling is left out, which can move the gradients at and beside Au and In. In our tests it moved some heavy elements' by next to nothing, and Bi's in Bi₂Se₃ by over half.", "The line was fitted to shifts from −1.47 to +2.45 mm/s, so one outside that range may be further off."], "caution": "The crystal's structure or ground state is in some doubt; see the notes after the results.", "structure": {"cell": {"a": 8.025, "b": 9.947, "c": 17.209}, "sites": [["Sr", "8f", 0.25, 0.25, 0.25], ["Sr", "8g", 0.2439, 0, 0], ["Au", "8i", 0, 0, 0.1673], ["In", "8i", 0, 0, 0.3295], ["In", "16m", 0, 0.2449, 0.0856]], "relaxed_in": "r²SCAN", "starting_structure": "a calculated one from the Alexandria database"}, "values": {"sites": {"Au": {"isomer_shift_mm_per_s": null, "quadrupole_splitting_mm_per_s": 3.61, "Vzz_1e21_V_per_m2": 34.0, "asymmetry": 0.04, "Vzz_axis": "along a"}}}, "ground_state": {"method": "r²SCAN", "program": "dft", "energy_above_hull_meV_per_atom": 52, "magnetic_order": "none"}, "notes_on_the_results": {"notes": ["The parameters are for atoms at rest. Velocities are for the γ ray of 77.3 keV. The splitting has the sign of eQVzz, for the ground level's tabulated quadrupole moment Q of +547 mb (Stone, IAEA, INDC(NDS)-0833, 2021).", "At Au the isomer shift comes out as +3.59 mm/s.", "By Löwdin's projections in the DFT code, Au's d orbitals hold 9.65 electrons, and dxy + dx²−y² − (dxz + dyz)/2 − dz² is −0.06, with z along the axis of Vzz. These counts move charge from anions to cations, so they compare only between sites with like neighbours, and to about 0.03 electron. A positive imbalance makes Vzz more positive, but uneven p orbitals, which aren't counted, often outweigh it.", "The isomer shift is against a source in Pt, from the density at the nucleus by a straight line that is fitted to the measured shifts of 12 sites. It misses those by nearly a fifth of their range, so the shift isn't given as a value.", "The remaining notes are on the crystal's structure and ground state.", "Another structure of this formula, one from Alexandria in space group Cm, lies 32 meV per atom below the crystal."]}, "run_times": {"this_property": ["r²SCAN single point with electric field gradients (12 atoms, 600 k-points): 60 s on 4 vCPUs (Intel Xeon).", "r²SCAN single point with electric field gradients on a coarser k-mesh as a check (12 atoms, 252 k-points): 72 s on 4 vCPUs (Intel Xeon).", "r²SCAN single point (12 atoms, 252 k-points): 9 s on 16 vCPUs (AMD EPYC).", "Together these used 11 vCPU-minutes."]}}